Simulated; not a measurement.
{"formula": "LiC12", "space_group": "P6/mmm", "property": "optical response and colour of a metal", "method": {"name": "r²SCAN+rVV10", "program": "dft", "known_error": "In our tests on 21 metals, its reflectance near 633 nm missed the measured one by 4 percentage points in the median, but by 19 to 28 in copper, TiN and AuAl₂, and in an earlier test by 38 in VN."}, "notes": ["The spectrum is that of independent particles, without local fields or spin–orbit coupling. The free electrons' damping isn't calculated, but taken as 0.1 eV. The transitions between bands are smeared by 0.1 eV, and their lifetimes, which would smooth peaks and dips, are left out.", "A reflectance is a flat surface's at normal incidence, and the colour is that of its mirror reflection in daylight. They and ε are means over polarisations. The film is free-standing and has that mean ε, and the sunlight is AM1.5G. The sphere is far smaller than the wavelength, and a value for a range is a mean over photon energy. The dip is the lowest clear local minimum from 390 to 750 nm, and its place is only rough.", "Local fields would change ε most for light polarised perpendicular to its layers.", "The lowest plasmon is taken as the first energy at which ε₁ rises through zero with an ε₂ under 2, or under 5 if that zero is sharp. The strongest peak of energy loss can lie far higher."], "structure": {"cell": {"a": 4.278, "c": 6.946}, "sites": [["Li", "1a", 0, 0, 0], ["C", "12n", 0.3332, 0, 0.2666]], "relaxed_in": "r²SCAN+rVV10", "starting_structure": "a calculated one from the Materials Project"}, "values": {"unscreened_plasma_energy_of_free_electrons_eV": 4.87, "least_unscreened_plasma_energy_over_polarisations_eV": 2.35, "polarisation_of_plasmon_and_onset": "across c", "lowest_plasmon_eV": 6.59, "interband_onset_eV": null, "reflectance_percent": {"450 nm": 14, "550 nm": 14, "633 nm": 23, "650 nm": 26}, "permittivity_at_633_nm": {"ε1": -0.48, "ε2": 2.1}, "dip_in_reflectance": {"wavelength_nm": 510, "reflectance_percent": 13}, "interband_ε2": {"0.5 eV": 3.1, "0.75 eV": 0.97, "1 eV": 0.66, "1.25 eV": 1.0, "1.5 eV": 1.5, "2 eV": 1.8, "3 eV": 2.5, "5 eV": 3.3}, "plasmonic_quality_−ε1/ε2_at_633_nm": 0.23, "colour_CIELAB": {"L*": 46, "a*": 11, "b*": 5, "C*": 12}, "sunlight_absorbed_by_an_opaque_piece_percent": 51, "daylight_through_a_10_nm_film_percent": 79, "width_of_hyperbolic_range_eV": 0.0, "absorption_of_a_small_sphere_in_water_um2_per_um3": {"400 to 700 nm": 19, "700 to 1350 nm": 24}, "mean_interband_ε2_from_800_to_2500_nm": 1.2}, "ground_state": {"method": "r²SCAN+rVV10", "program": "dft", "energy_above_hull_meV_per_atom": 0, "magnetic_order": "none"}, "notes_on_the_results": {"notes": ["The free electrons' plasma energy is 4.87 eV (5.7 across c and 2.4 along c). The plasmon is given for light polarised across c, where the crystal conducts best. That polarisation's ε₁ first rises through zero at 2.11 eV, but with an ε₂ of 3.2 that is too damped to count as a plasmon. With such a loss a zero counts only if its width is under a fifth of its energy, and this one's width is 0.98 eV. The lowest zero that is sharp, or has little loss, is the plasmon at 6.59 eV. By axis, the lowest plasmons are: 6.59 eV (a zero at 2.11 eV is too damped) across c and 1.73 eV along c.", "Up to 8 eV, the mean ε₂ of the transitions between bands has a local peak of 8.4 at 4.3 eV. For light polarised across c, the ε₂ of the transitions between bands is already over 1 at 0.3 eV, the lowest energy that is looked at, so no onset is given. But it falls under 1 higher up. Counting only energies below 5 eV, it stays there longest from 0.52 eV, and that stretch ends at 1.21 eV. A clear window, in which it stays under 1 just above the plasmon, is looked for only where the plasmon lies under 5 eV.", "At 633 nm, by axis, ε is −1.1 + 3.1i across c and 0.80 + 0.08i along c. Depending on the polarisation, it reflects 35% across c and 0% along c, a contrast of 34 points by the unrounded values.", "Between 0.5 and 5 eV, a small sphere of it in water absorbs with its most prominent peak at 1.73 eV, where its cross-section for each volume is 42 μm² per μm³ and ε is −3.4 + 3.0i for the polarisation that absorbs most. By 5 eV that cross-section has risen further, to 69. The sphere's plasmon needs ε₁ near −3.5 and a small ε₂.", "From 4.38 eV to 6.58 eV, ε₁ is negative for one polarisation and positive for another, and that is the widest of several such stretches. But to count as hyperbolic it has to be larger in size than ε₂ in both, and no such range is 0.05 eV wide. Within that stretch it comes nearest at 5.40 eV, where ε is −1.9 + 3.2i across c and 3.1 + 0.02i along c."]}, "run_times": {"this_property": ["r²SCAN+rVV10 single point with independent-particle optics (13 atoms, 700 k-points, 40 empty bands): 9.2 min on 4 vCPUs (AMD EPYC)."]}}